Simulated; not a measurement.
{"formula": "MgNi3Al9", "space_group": "C2/m", "property": "Bader charges", "method": {"name": "r²SCAN, with Bader's analysis of the density", "program": "our DFT code", "known_error": "In our tests on over 100 crystals, our DFT code's and VASP's mean charges of an element differed by 0.01 e in the median, and by about 0.3 e at most, in perchlorates, where our DFT code's match a calculation with all the electrons."}, "notes": ["Sites are numbered by element in the order of the structure's list, and are given only where an element's atoms differ by 0.05 e or more.", "A Bader charge is not an oxidation state: in a salt it's usually smaller, and in an alloy it also counts how the atoms share the space.", "Our own script averages the atoms' charges, and gives any maximum of the density on a bond between two like atoms of a non-metal or metalloid to those atoms.", "Electrons between the atoms, as in an electride, count as an atom's unless the density has a maximum there."], "structure": {"cell": {"a": 5.017, "b": 12.315, "c": 6.562, "beta": 111.48}, "sites": [["Mg", "2a", 0, 0, 0], ["Ni", "2d", 0, 0.5, 0.5], ["Ni", "4e", 0.25, 0.25, 0], ["Al", "2c", 0, 0, 0.5], ["Al", "8j", 0.0961, 0.3883, 0.2129], ["Al", "8j", 0.1678, 0.1771, 0.3348]], "relaxed_in": "r²SCAN", "starting_structure": "a calculated one from the Alexandria database"}, "values": {"mean_charges_e": {"Mg": 1.63, "Ni": -2.54, "Al": 0.67}, "charges_of_unlike_sites_e": {"Ni1": -2.8, "Ni2": -2.41, "Al1": 0.13, "Al2": 0.78, "Al3": 0.69}, "mean_basin_volumes_Å3": {"Mg": 6.3, "Ni": 22.5, "Al": 12.8}}, "ground_state": {"method": "r²SCAN", "program": "our DFT code", "energy_above_hull_meV_per_atom": 54, "magnetic_order": "none"}, "run_times": {"this_property": ["Our DFT code, r²SCAN single point with Bader charges (13 atoms, 480 k-points): 53 s on 16 vCPUs (AMD EPYC)."]}}